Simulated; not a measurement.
{"formula": "CoSbTe", "space_group": "Pmn2_1", "property": "orbital make-up of the electronic states", "method": {"name": "r²SCAN, with Löwdin's projections of the states", "program": "our DFT code", "known_error": "In our tests on 61 crystals, our DFT code and VASP agreed within 0.05 eV on a centre and 1 point on a share nine times in ten, but another choice of orbitals often changes a share by 10 to 60% of itself, and typically moves a centre by 0.1 eV, or by 0.3 for an early metal's d and 0.7 for a metal's p."}, "notes": ["Our DFT code projects the states on free atoms' orbitals, made orthogonal by Löwdin's method, and our own script averages over energy, so counts and shares are approximate.", "A shell's centre is the mean energy of the middle 80% of its filled states, over all its element's atoms, and its marks are the means around their 10% and 90% points. Its count includes its share of the bonds, so a formally empty shell has one too.", "Energies are from the Fermi level, and states are counted down to −12 eV, or −17 for Sb 5s, Sb 5p, Te 5s and Te 5p. A shell may have gaps between its marks, so its centre is a mean and needn't be a level. Weight in a distant band can pull a mark far out, and the centre too.", "Densities of states are of both spins, and are converged to about 5%, except beside narrow peaks and in dips. Those at the Fermi level are averaged over about 0.1 eV, so beside a steep edge they take in its tail.", "The rest of the states lies in shells that aren't named, such as most elements' outer s, or in no orbital, as between the atoms. Most metals' empty p shells aren't projected on, so their neighbours' counts and shares take in part of that weight.", "These states are calculated without spin–orbit coupling, which would split Sb 5p and Te 5p."], "values": {"filled_shells": {"Co 3d": {"electrons_per_atom": 8.0, "centre_eV": -2.07, "lower_mark_eV": -3.7, "upper_mark_eV": -1.3}, "Sb 5s": {"electrons_per_atom": 1.7, "centre_eV": -9.64, "lower_mark_eV": -12.0, "upper_mark_eV": -5.4}, "Sb 5p": {"electrons_per_atom": 3.3, "centre_eV": -3.59, "lower_mark_eV": -7.6, "upper_mark_eV": -1.4}, "Te 5s": {"electrons_per_atom": 1.8, "centre_eV": -12.24, "lower_mark_eV": -13.6, "upper_mark_eV": -7.6}, "Te 5p": {"electrons_per_atom": 4.2, "centre_eV": -4.08, "lower_mark_eV": -7.1, "upper_mark_eV": -1.5}}, "states_at_the_fermi_level_per_eV_per_atom": 0.22, "mean_states_per_eV_per_atom_in_ranges_from_the_fermi_level": {"−1.5 to 0 eV": 0.56, "−0.3 to 0 eV": 0.13, "0 to 0.3 eV": 0.46, "0 to 1.5 eV": 0.54}, "shares_at_the_fermi_level_percent": {"Co 3d": 59, "Te 5p": 17, "Sb 5p": 12, "Sb 5s": 5, "Te 5s": 4, "the rest": 3}, "states_at_the_fermi_level_per_eV_per_atom_of_its_element": {"Co 3d": 0.4, "Sb 5s": 0.036, "Sb 5p": 0.082, "Te 5s": 0.026, "Te 5p": 0.11}}, "structure": {"cell": {"a": 3.851, "b": 5.244, "c": 6.217}, "sites": [["Co", "2a", 0, 0.2482, 0], ["Sb", "2a", 0, 0.4768, 0.359], ["Te", "2a", 0, 0.0329, 0.6346]], "relaxed_in": "r²SCAN", "starting_structure": "a calculated one from the Alexandria database"}, "ground_state": {"method": "r²SCAN", "program": "our DFT code", "energy_above_hull_meV_per_atom": 0, "magnetic_order": "none"}, "notes_on_the_results": {"notes": ["Within 1.5 eV of the Fermi level the density of states, per eV and atom and averaged over about 0.1 eV, is highest (2.06) at the lower end of that range. Within 1.5 eV of the Fermi level it is lowest (0.100) at −0.30 eV."]}, "run_times": {"this_property": ["Our DFT code, r²SCAN single point with density of states (6 atoms, 378 k-points, 2,431-point k-mesh for the density of states): 30 s on 16 vCPUs (AMD EPYC)."]}}